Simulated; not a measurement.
{"title": "The residual resistivity of RuAl (CsCl type) with Cl on sites of Ru, 11.8 for each 100 of all its sites, which is 24% of its Ru sites", "composition, at.%": {"Ru": 38.2, "Al": 50.0, "Cl": 11.8}, "the perfect crystal": "RuAl (CsCl type), Pm-3m (221)", "series": ["The residual resistivity of RuAl (CsCl type) with Cl on sites of Ru", "The residual resistivity of RuAl (CsCl type) with defects, about 12 for each 100 of all the crystal's sites", "The residual resistivity of aluminides with Cl on sites of the other element, about 12 for each 100 of all the crystal's sites"], "method": "The Kubo–Greenwood formula, summed by our own script on the levels and velocities of plane-wave PAW DFT in VASP 6.6.1, in r²SCAN, PBEsol and LDA, all on structures that PBEsol relaxed at 400 eV on 2×2×2 k-points. Each method has one self-consistent run on each cell, on 8 other inequivalent k-points, at 400 eV, with a Gaussian smearing of 0.1 eV and the PBE PAW datasets Al, Cl and Ru. The runs have no spin, and no moments were tried. A periodic cell conducts perfectly by itself, so each one's conductivity, as a mean over directions, was summed with an added scattering rate η of 0.1 to 0.5 eV (a Lorentzian's half width), and fitted to 1/(ρ + aη) + cη. The result is the cells' mean ρ, and the extrapolation is our own. The atoms are at rest, so it leaves out phonons, as well as grain boundaries, surfaces, spin–orbit coupling and localisation beyond the cell.", "structures found by": "Three supercells of different shapes each had 106 Ru and 106 Al sites. In each, 25 random Ru atoms were replaced by Cl. Each cell was shaken and relaxed on the learned potential PET-MAD, and PBEsol then relaxed its atoms and its cell. The disorder is frozen in, and wasn't annealed. We didn't calculate whether the crystal would hold so much, or would hold it in this form, so a real film may instead have other defects, clusters or a second phase.", "our tests": "We compared about 680 of our results with about 3 defects for each 100 sites, in PBEsol, with the dilute limit by another method and program, which they needn't match exactly. In hosts with ample carriers, about 530 defects with no spin gave a median of 0.99 times that limit, with four fifths between 0.78 and 1.22 times, and all between 0.3 and 2.5. Another 70 weak scatterers, whose limit is under 5 µΩ·cm, gave 0.8 to 2.3 times, and 34 that were run with spin 0.2 to 1.9. In semimetals and other hosts with few carriers, 46 gave 0.1 to 3.3 times. That leaves out the cases that we call unresolved and ten whose guests lay in another place, and no larger amount was compared. The functionals share these errors, so their spread is no bound on them.", "lab check": "This method narrowly passed its lab check on crystals. r²SCAN (or PBEsol, for three with moments) was off by a factor of 1.32 on average, where our limit for passing is 1.35, against the measured residual resistivities of 21 crystals with 2 to 26% of vacancies or solutes. It gave 0.6 to 1.3 times the measured value, but 3.5 times for one nitride whose perfect crystal is unstable. It put in the right order all ten pairs that differ only in amount, and whose measured values differ by over 20%. None had interstitials or exchanged atoms, and none was of NiAl, TiN, Ru, Mo, Rh or Ir.", "doubts": ["Some of these results are doubtful; see the notes after them."], "results": {"r²SCAN": {"the residual resistivity, in µΩ·cm": 322, "the same from each cell alone, µΩ·cm": [279, 350, 337], "the same from η of 0.2 to 0.6 eV, µΩ·cm": 318, "the same for the perfect crystal, which should give zero, µΩ·cm": 0.2, "states at the Fermi level, per eV and atom": 0.32, "the perfect crystal's states there": 0.78}, "PBEsol": {"the residual resistivity, in µΩ·cm": 289, "the same from each cell alone, µΩ·cm": [253, 318, 297], "the same from η of 0.2 to 0.6 eV, µΩ·cm": 285, "the same for the perfect crystal, which should give zero, µΩ·cm": 0.2, "states at the Fermi level, per eV and atom": 0.36, "the perfect crystal's states there": 0.81}, "LDA": {"the residual resistivity, in µΩ·cm": 286, "the same from each cell alone, µΩ·cm": [250, 315, 294], "the same from η of 0.2 to 0.6 eV, µΩ·cm": 283, "the same for the perfect crystal, which should give zero, µΩ·cm": 0.2, "states at the Fermi level, per eV and atom": 0.36, "the perfect crystal's states there": 0.81}}, "the methods' range, as % of their mean": 12, "the resistivity over the number of defects for each 100 of all the sites, µΩ·cm": {"r²SCAN": 27, "PBEsol": 25, "LDA": 24}, "the relaxed cells, in PBEsol": {"density, g/cm³": 6.59, "the perfect crystal's density, g/cm³": 8.06, "swelling over the perfect crystal with as many sites, % by volume (unsure by 0.5 points or more)": 7.5, "the largest principal strain of any cell against the perfect crystal, at equal volumes, % (unsure by up to 2 points)": 1.3, "rms move of the atoms from their sites, Å": 0.37, "shortest and typical distance from an atom of the first element to the nearest of the second, Å": {"Cl–Cl": [2.77, 2.92], "Cl–Ru": [2.35, 2.48], "Cl–Al": [2.23, 2.36], "Ru–Ru": [2.82, 2.97], "Ru–Al": [2.36, 2.48], "Al–Al": [2.5, 2.77]}}, "the first cell": {"vectors, Å": [[0.061, -12.218, 6.041], [3.133, -6.127, -12.088], [15.404, 2.97, 3.004]], "atoms, Å": [["Al", 4.76, -11.02, -7.73], ["Al", 4.91, -16.98, -4.63], ["Al", 5.15, -13.89, -4.33], ["Al", 4.81, -13.68, -1.48], ["Al", 4.8, -10.58, -4.27], ["Al", 4.7, -10.77, -1.44], ["Al", 4.57, -10.75, 1.42], ["Al", 4.38, -10.53, 4.56], ["Al", 3.7, -6.88, -6.81], ["Al", 4.8, -7.87, -4.21], ["Al", 4.79, -7.91, -1.33], ["Al", 4.56, -7.89, 1.44], ["Al", 4.46, -7.71, 4.56], ["Al", 4.32, -4.24, -8.06], ["Al", 5.22, -3.93, -4.86], ["Al", 4.99, -4.39, -1.34], ["Al", 4.2, -4.45, 1.28], ["Al", 7.66, -10.66, -7.53], ["Al", 4.76, -13.58, 1.58], ["Al", 4.8, -1.64, -1.5], ["Al", 4.6, -1.48, 1.47], ["Al", 7.85, -16.93, -4.57], ["Al", 7.89, -14.13, -4.74], ["Al", 8.06, -13.61, -1.85], ["Al", 7.36, -10.28, -4.9], ["Al", 7.75, -10.64, -1.3], ["Al", 7.9, -10.71, 1.53], ["Al", 8.24, -10.92, 4.45], ["Al", 7.97, -7.71, -7.75], ["Al", 7.81, -7.7, -4.43], ["Al", 7.78, -7.73, -1.42], ["Al", 7.85, -7.8, 1.51], ["Al", 7.07, -7.08, 4.1], ["Al", 10.8, -13.68, -4.37], ["Al", 8.12, -4.8, -7.74], ["Al", 7.86, -4.92, -4.41], ["Al", 7.94, -4.79, -1.55], ["Al", 8.11, -4.84, 1.59], ["Al", 10.82, -10.64, -7.54], ["Al", 7.54, -13.44, 1.87], ["Al", 7.92, -1.65, -1.47], ["Al", 7.88, -1.53, 1.48], ["Al", 10.82, -7.74, -7.65], ["Al", 7.86, 1.4, 1.5], ["Al", 10.83, -13.78, -1.57], ["Al", 10.95, -10.67, -4.63], ["Al", 10.81, -10.75, -1.43], ["Al", 10.86, -10.75, 1.55], ["Al", 10.87, -10.62, 4.38], ["Al", 10.79, -7.78, -4.52], ["Al", 10.77, -7.8, -1.48], ["Al", 10.84, -7.77, 1.54], ["Al", 11.1, -7.89, 4.38], ["Al", 14.01, -14.1, -4.39], ["Al", 10.85, -4.71, -7.59], ["Al", 10.78, -4.81, -4.53], ["Al", 10.74, -4.73, -1.52], ["Al", 10.79, -4.83, 1.49], ["Al", 10.92, -4.6, 4.09], ["Al", 11.01, -1.55, -4.44], ["Al", 10.75, -1.85, -1.67], ["Al", 10.62, -1.62, 1.66], ["Al", 13.64, -7.61, -7.63], ["Al", 10.73, 1.47, 1.62], ["Al", 13.51, -13.75, -1.51], ["Al", 13.86, -10.52, -4.17], ["Al", 13.74, -10.67, -1.41], ["Al", 13.91, -10.81, 1.49], ["Al", 14.08, -10.77, 4.48], ["Al", 13.56, -7.63, -4.48], ["Al", 13.68, -7.84, -1.35], ["Al", 13.9, -7.78, 1.48], ["Al", 13.94, -7.79, 4.56], ["Al", 14.05, -7.96, 7.46], ["Al", 13.8, -4.76, -7.57], ["Al", 13.71, -4.79, -4.69], ["Al", 13.65, -4.62, -1.39], ["Al", 13.98, -4.94, 1.55], ["Al", 14.04, -4.96, 4.52], ["Al", 17.28, -10.56, -4.49], ["Al", 13.72, -1.5, -4.53], ["Al", 13.94, -1.79, -1.83], ["Al", 14.07, -1.31, 1.49], ["Al", 17.35, -7.54, -7.26], ["Al", 13.94, 1.42, 1.48], ["Al", 16.95, -4.78, -7.6], ["Al", 17.46, -14.13, -1.42], ["Al", 16.61, -10.41, -1.77], ["Al", 16.89, -10.69, 1.5], ["Al", 1.51, -13.66, 1.36], ["Al", 17.29, -7.79, -4.54], ["Al", 17.04, -7.71, -1.35], ["Al", 1.58, -10.79, -1.5], ["Al", 1.59, -10.75, 1.46], ["Al", 1.53, -10.74, 4.52], ["Al", 17.04, -5.11, -4.84], ["Al", 17.04, -4.68, -1.14], ["Al", 1.44, -7.78, -1.42], ["Al", 1.59, -7.77, 1.42], ["Al", 4.78, -13.9, -7.69], ["Al", 17.04, -1.34, -4.71], ["Al", 16.43, -1.73, -1.59], ["Al", 1.31, -4.79, -1.39], ["Al", 1.59, -4.81, 1.36], ["Al", 1.47, -1.37, -1.5], ["Al", 4.96, -7.49, -10.84], ["Cl", 2.97, -14.66, -3.8], ["Cl", 3.71, -12.29, -5.51], ["Cl", 3.81, -8.71, -9.27], ["Cl", 3.16, -5.17, -5.2], ["Cl", 3.72, -5.97, -2.53], ["Cl", 2.73, -3.15, -2.7], ["Cl", 6.18, -11.67, 3.75], ["Cl", 5.4, -8.88, -6.86], ["Cl", 6.98, -9.17, 5.43], ["Cl", 5.82, -5.99, -6.6], ["Cl", 5.68, -5.76, 2.47], ["Cl", 6.75, -3.16, -6.64], ["Cl", 6.42, -3.56, 0.59], ["Cl", 8.72, -11.69, -3.53], ["Cl", 9.2, -2.57, -5.49], ["Cl", 9.32, -6.86, 5.58], ["Cl", 15.06, -12.08, -5.25], ["Cl", 12.65, -2.85, 0.43], ["Cl", 12.92, -2.64, 3.26], ["Cl", 11.96, -0.12, -0.42], ["Cl", 15.96, -12.58, -2.43], ["Cl", 14.86, -9.36, -6.29], ["Cl", 15.3, -6.2, -2.52], ["Cl", 15.3, -2.64, -6.71], ["Cl", 15.96, -3.4, -3.78], ["Ru", 0.12, -6.24, 2.95], ["Ru", 0.02, -0.09, 0.01], ["Ru", 3.04, -15.38, -6.09], ["Ru", 3.23, -12.28, -3.07], ["Ru", 3.17, -12.35, -0.07], ["Ru", 3.08, -12.21, 2.99], ["Ru", 3.2, -8.99, -5.79], ["Ru", 3.11, -9.29, -2.93], ["Ru", 3.09, -9.26, -0.05], ["Ru", 3.11, -9.23, 2.96], ["Ru", 3.32, -6.31, -9.12], ["Ru", 3.14, -6.2, -0.14], ["Ru", 3.17, -6.17, 2.89], ["Ru", 3.14, -2.98, -6.15], ["Ru", 2.97, -3.09, -0.24], ["Ru", 3.27, -0.04, -0.15], ["Ru", 6.1, -15.34, -6.03], ["Ru", 6.47, -15.39, -2.97], ["Ru", 6.19, -12.29, -6.01], ["Ru", 6.32, -12.17, -3.02], ["Ru", 6.31, -12.21, 0.03], ["Ru", 6.18, -9.15, -9.21], ["Ru", 6.29, -9.21, -2.87], ["Ru", 6.23, -9.27, 0.17], ["Ru", 6.26, -9.22, 3.11], ["Ru", 6.29, -6.14, -9.06], ["Ru", 6.2, -6.16, -2.9], ["Ru", 6.19, -6.23, 0.09], ["Ru", 6.39, -3.13, -2.97], ["Ru", 6.11, -3.16, 2.93], ["Ru", 6.31, -0.11, -0.01], ["Ru", 9.45, -15.4, -3.14], ["Ru", 9.08, -12.14, -5.94], ["Ru", 9.26, -12.37, 0.08], ["Ru", 9.51, -12.36, 2.99], ["Ru", 9.29, -9.2, -6.11], ["Ru", 9.22, -9.34, -3.07], ["Ru", 9.33, -9.29, 0.02], ["Ru", 9.34, -9.24, 3.0], ["Ru", 9.44, -9.26, 5.98], ["Ru", 9.42, -6.26, -9.23], ["Ru", 9.3, -6.27, -6.07], ["Ru", 9.32, -6.32, -2.99], ["Ru", 9.3, -6.26, 0.04], ["Ru", 9.3, -6.33, 3.18], ["Ru", 9.26, -3.16, -3.12], ["Ru", 9.39, -3.17, -0.03], ["Ru", 9.21, -3.16, 3.0], ["Ru", 9.43, -0.11, -0.04], ["Ru", 12.37, -15.33, -3.02], ["Ru", 12.32, -12.2, -3.0], ["Ru", 12.28, -12.29, 0.04], ["Ru", 12.43, -12.33, 3.16], ["Ru", 12.41, -9.26, -6.1], ["Ru", 12.28, -9.21, -2.97], ["Ru", 12.31, -9.29, 0.09], ["Ru", 12.5, -9.34, 3.02], ["Ru", 12.42, -9.31, 6.08], ["Ru", 12.37, -6.17, -9.1], ["Ru", 12.26, -6.22, -6.08], ["Ru", 12.24, -6.17, -2.95], ["Ru", 12.31, -6.27, 0.01], ["Ru", 12.4, -6.25, 3.0], ["Ru", 12.27, -3.19, -6.03], ["Ru", 12.32, -3.26, -3.13], ["Ru", 12.37, -0.24, 3.13], ["Ru", 15.55, -15.58, -3.04], ["Ru", 15.35, -12.33, -0.07], ["Ru", 15.5, -12.31, 2.93], ["Ru", 15.41, -8.78, -3.09], ["Ru", 15.43, -9.26, -0.04], ["Ru", 15.43, -9.22, 2.96], ["Ru", 15.51, -9.31, 5.96], ["Ru", 15.36, -6.48, -5.96], ["Ru", 15.38, -6.24, -0.04], ["Ru", 15.46, -6.34, 2.99], ["Ru", 15.46, -6.27, 6.08], ["Ru", 15.27, -3.17, 0.0], ["Ru", 15.31, -3.21, 3.04], ["Ru", 15.56, -0.08, 0.01], ["Ru", 15.49, -0.06, 3.04]]}, "notes_on_the_results": {"doubts": ["Above about 300 µΩ·cm, localisation and the functionals' too small gaps matter, so the true value may be far higher.", "In the relaxation up to 13% of a cell's atoms on sites moved by over 0.6 Å, so the lattice has partly rebuilt itself, and the name says only how it began."]}, "run_times": ["relaxations with the learned potential PET-MAD, and not DFT, 4 runs (212 atoms): 30 to 89 s each on 4 vCPUs (AMD EPYC, Intel Xeon).", "PBEsol relaxation, in VASP, 7 runs (212 atoms): 563 to 6,689 s each on 32 vCPUs (AMD EPYC, Intel Xeon).", "r²SCAN single point with optical matrix elements, in VASP, 6 runs (212 atoms): 1,645 to 2,964 s each on 32 vCPUs (AMD EPYC).", "PBEsol single point with optical matrix elements, in VASP, 6 runs (212 atoms): 965 to 2,095 s each on 32 vCPUs (AMD EPYC, Intel Xeon).", "LDA single point with optical matrix elements, in VASP, 6 runs (212 atoms): 1,416 to 2,140 s each on 32 vCPUs (AMD EPYC)."]}